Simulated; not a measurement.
{"formula": "SrCF", "space_group": "C2/m", "property": "point defect", "of": {"defect": "S on F's site"}, "method": {"name": "HSE06 supercell at one k-point, with the atoms held where r²SCAN left them after a search in PBEsol, and corrected for its size", "program": "VASP 6.6.1, with our DFT code for the band gap and the permittivities, and pydefect 0.10.1 for the correction"}, "notes": ["Charges from +3 to −1 were calculated, in a supercell of 48 atoms whose images lie 9.7 Å apart. There, at one mean-value k-point, away from Γ, VASP relaxed 16 defect structures with PBEsol, and then, with r²SCAN, the best at each charge that the defect held. A relaxation stops, often at its first step in the second functional, once it is predicted to gain under 4 meV more in the first or 8 meV in the second, and that gain is counted. One that runs out of steps may have up to 50 meV left. The size correction (after Kumagai and Oba) uses a static permittivity of 7.3 to 7.4 by axis.", "Only the nearest neighbours are listed, so longer bonds may be left out.", "The remaining notes are on the crystal's structure and ground state.", "The gap in r²SCAN is typically 20 to 30% too narrow, by our tests."], "caution": "Some of these results are doubtful; see the notes after them.", "values": {"host_band_gap_eV": 5.02, "stable_charges": [3, 1, -1], "transition_levels": [{"charges": "+3/+1", "above_valence_band_eV": 0.69, "below_conduction_band_eV": 4.33}, {"charges": "+1/-1", "above_valence_band_eV": 2.9, "below_conduction_band_eV": 2.12}]}, "structure": {"cell": {"a": 7.198, "b": 4.097, "c": 7.235, "beta": 95.52}, "sites": [["Sr", "4i", 0.1469, 0, 0.2676], ["C", "4i", 0.453, 0, 0.0682], ["F", "4i", 0.1775, 0, 0.613]], "relaxed_in": "r²SCAN", "starting_structure": "a calculated one from the Alexandria database"}, "ground_state": {"method": "r²SCAN", "program": "our DFT code", "energy_above_hull_meV_per_atom": 16, "magnetic_order": "none"}, "notes_on_the_results": {"notes": ["VASP then ran HSE06 on five of the defect's structures and on the perfect cell, with the atoms held. Those are the states that were stable in r²SCAN or might become so, and the hybrid hasn't tested any other charge. The valence-band top is the perfect cell's highest level, moved by r²SCAN's step from its k-point to the true top, and the gap of 5.0 eV is HSE06's by our DFT code.", "As the Fermi level rises through the gap, the defect's charge goes from +3 to +1, then −1. (+3/+1) lies 0.69 eV above the valence-band top and 4.33 eV below the conduction-band bottom. It takes more than one electron at once (negative U), and there the charge +2 lies 0.65 eV higher. (+1/−1) lies 2.90 eV above the valence-band top and 2.12 eV below the conduction-band bottom. It takes more than one electron at once (negative U), and there the charge 0 lies 1.00 eV higher.", "Counting from the valence-band top, the study from r²SCAN's energies, in the same gap, has (+3/+1) at 0.60 eV; (+1/−1) at 2.84 eV.", "At a charge of −1, it has 4 Sr at 2.69 to 2.73 Å and 3 F at 3.08 to 3.14 Å, where F had 4 Sr at 2.49 to 2.57 Å and 3 F at 2.89 Å. At a charge of +1, it has 1 C at 1.68 Å and 1 Sr at 2.73 Å, where F had 4 Sr at 2.49 to 2.57 Å and 3 F at 2.89 Å (of which 3 Sr are now 2.74 to 3.25 Å away and 3 F are now 3.12 to 3.58 Å away), and lies 1.0 Å off the site, and one C atom has moved 0.7 Å towards the defect's site. At a charge of +3, it has 2 C at 1.68 Å, where F had 4 Sr at 2.49 to 2.57 Å and 3 F at 2.89 Å (of which 4 Sr are now 2.79 to 3.71 Å away and 3 F are now 3.35 to 3.65 Å away), and lies 1.2 Å off the site, and one Sr atom has moved 0.9 Å away from the defect's site.", "At a charge of +3, HSE06 leaves a force of 0.7 eV/Å, net of any in the perfect cell, on an atom, so that state might gain up to some tenths of an eV by relaxing.", "In the study in r²SCAN, the last hole at a charge of +3 is bound hardly more deeply, if at all, than one that traps itself in the perfect crystal, which gains 0.85 eV with its self-interaction avoided. So it may belong or pass to the host, and that charge may not be stable. HSE06 often makes so wide a gap too narrow, by a few tenths of an eV or, in the widest, by over 2 eV, so levels may lie further from one edge or both than is given, and one just inside the true gap may be missed."], "on_the_method": {"known_error": "Only two deep acceptors' levels were checked, which were 0.06 and 0.13 eV deeper than measured."}}, "run_times": {"this_property": ["Our DFT code, r²SCAN single point (6 atoms, 96 k-points): 5 s on 4 vCPUs (AMD EPYC).", "Our DFT code, HSE06 single point with band energies (6 atoms, 50 k-points, bands at 2 k-points): 14 s on 16 vCPUs (AMD EPYC).", "Our DFT code, r²SCAN single point with band energies (6 atoms, 192 k-points, bands at 4 k-points): 7 s on 4 vCPUs (AMD EPYC).", "Our DFT code, r²SCAN DFPT Γ-point phonons, permittivity and Born charges with their ground state (6 atoms, 96 k-points, further k-points of its own for the field's response): 11 s on 16 vCPUs (AMD EPYC).", "pydefect, finite-size charge corrections, 22 runs: 2 to 4 s each on 4 vCPUs, summing to 49 s.", "Its runs, timed or not, include those on the perfect crystal, and the semilocal search for the defect's structures."]}}